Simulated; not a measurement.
{"formula": "Zn3O(SO4)2", "space_group": "P2_1/m", "property": "point defect", "of": {"defect": "Zn vacancy", "site": ["Zn", "2e", 0.3743, 0.25, 0.2572]}, "method": {"name": "r²SCAN supercell at one k-point, searched from several starting structures in PBEsol, corrected for its size, and set against HSE06's band edges", "program": "VASP 6.6.1, with our DFT code for the band edges and the permittivity, and pydefect 0.10.1 for the correction", "known_error": "This sort of defect wasn't checked systematically, but donors' levels deeper than 0.1 eV were 0.4 eV from measured ones on average, and anion vacancies' 0.6 eV, and localised holes were up to 0.8 eV too deep; formation energies were 0.5 eV off for Schottky and Frenkel pairs, nearly all in halides, and a like calculation of neutral oxygen vacancies was 0.8 eV off."}, "notes": ["The remaining notes are on the crystal's structure and ground state.", "The gap in r²SCAN is typically 20 to 30% too narrow, by our tests."], "caution": "Some of these results are doubtful; see the notes after them.", "values": {"host_band_gap_eV": 5.62, "stable_charges": [0, -1, -2], "further_charges_may_be_stable": true, "transition_levels": [{"charges": "0/-1", "above_valence_band_eV": null, "below_conduction_band_eV": null}, {"charges": "-1/-2", "above_valence_band_eV": 2.34, "below_conduction_band_eV": 3.28, "kind": "hole localised at the defect"}], "formation_energy_with_fermi_level_at_valence_band_top_eV": {"+2": 4.14, "0": null, "-1": 4.62, "-2": 6.96}, "formation_energy_with_fermi_level_in_mid_gap_eV": 1.35, "growth_for_these_energies": {"favours_the_defect": "most", "chemical_potentials_from_elements_at_0_K_eV": {"Zn": -2.17}, "in_equilibrium_with": ["the phases into which the crystal would decompose, in its place", "O₂ gas at 1000 K and 1 bar", "solid ZnO from the Materials Project"]}, "opposite_growth": {"chemical_potentials_from_elements_at_0_K_eV": {"Zn": -1.41}, "in_equilibrium_with": ["the phases into which the crystal would decompose, in its place", "solid ZnO from the Materials Project", "solid ZnSO₄ (structure by analogy)", "solid ZnS from the Materials Project"], "adds_to_formation_energy_eV": 0.76}, "unpaired_electrons": {"-1": 1, "-2": 0}, "capture_of_a_carrier": {"charge_before": -1, "captures": "electron", "zero_phonon_line_eV": 3.28, "relaxation_energy_eV": 1.01, "mean_phonon_energy_meV": 66, "huang_rhys_factor": 15.4, "classical_barrier_to_nonradiative_capture_eV": 1.27, "emission_peak_if_radiative_eV": 2.27, "emission_width_at_300_K_eV": 0.66}}, "structure": {"cell": {"a": 7.397, "b": 6.651, "c": 7.934, "beta": 117.83}, "sites": [["Zn", "2a", 0, 0, 0], ["Zn", "2e", 0.1662, 0.25, 0.7778], ["Zn", "2e", 0.3743, 0.25, 0.2572], ["S", "2e", 0.5556, 0.25, 0.7143], ["S", "2e", 0.8489, 0.25, 0.3], ["O", "2e", 0.1301, 0.25, 0.008], ["O", "2e", 0.3983, 0.25, 0.5135], ["O", "2e", 0.4529, 0.25, 0.8351], ["O", "2e", 0.6333, 0.25, 0.2556], ["O", "2e", 0.9775, 0.25, 0.506], ["O", "4f", 0.1085, 0.5698, 0.7869], ["O", "4f", 0.3108, 0.5703, 0.2422]], "relaxed_in": "r²SCAN", "starting_structure": "a measured one from the Crystallography Open Database"}, "ground_state": {"method": "r²SCAN", "program": "our DFT code", "energy_above_hull_meV_per_atom": 6, "magnetic_order": "none"}, "notes_on_the_results": {"notes": ["Charges from +4 to −2 were calculated, in a supercell of 84 atoms whose images lie 9.9 Å apart. There, at one mean-value k-point, away from Γ, VASP relaxed 42 defect structures with PBEsol, and then, with r²SCAN, the best at each charge that the defect held. A relaxation stops, often at its first step in the second functional, once it is predicted to gain under 4 meV more in the first or 8 meV in the second, and that gain is counted. One that runs out of steps may have up to 50 meV left. The size correction (after Kumagai and Oba) uses a static permittivity of 7.2 to 14.0 by axis. Of three sites it is on the one that is lowest at a charge of −2, by 0.01 and 0.20 eV in PBEsol. Its other charges were started only there, and on another site its levels may differ.", "Aligned by the mean electrostatic potential, HSE06's valence-band top lies 0.96 eV below r²SCAN's, and its conduction-band bottom 0.51 eV above r²SCAN's, whose gap is 4.15 eV with the supercell's settings. Unless it is said below, a deep level stays put while those edges move, so its depth changes by that edge's shift.", "The level (0/−1) isn't given: a further hole may well be held like the one before it, but this method can't show how deeply. At the level (−1/−2) the hole is localised on a single O (one with 3 Zn neighbours). Its energy is taken from the orbital that it empties, in the distorted cell with that orbital filled, since r²SCAN would spread it out, and moves with the valence-band top from r²SCAN to HSE06.", "At a charge of −2, its 5 nearest O (at first 1.92 to 2.17 Å away) move by up to 0.2 Å outwards. At a charge of +2, one O atom nearby moves 2.1 Å, into the empty site, and then has 2 O at 1.44 to 1.50 Å. At a charge of −1 the defect has the localised hole. 81% of its orbital is on one O. The O's 3 bonds to Zn, of 1.83 to 1.86 Å, lengthen by between 0.08 and 0.12 Å.", "At a charge of 0 it or the atoms near it can rearrange, but the best such structure that was found misses being stable by 0.37 eV where it comes nearest: one O atom nearby moves 2.2 Å, and then has 1 O at 1.49 Å and 1 S at 1.64 Å, while one other O atom moves 1.9 Å towards the site.", "These energies put the crystal 6 meV per atom above its competing phases of other formulas, which is within the functional's error, so it is taken as level with them, which narrows the chemical potentials' range or fixes them.", "At a charge of −1 the defect can capture an electron from the conduction-band bottom, which frees 3.28 eV. The atoms then move, by 2.7 amu^½ Å in mass-weighted distance, and give 1.01 eV to phonons, so the emission peaks at 2.27 eV. Of that relaxation, 0.43 eV is the correction for the cell's size, mostly for the ions' polarisation beyond it. The motion and its forces are only those within the cell. By the forces that set off that motion, the phonons' mean energy is 66 meV, and so the Huang–Rhys factor is 15. That makes the band 0.61 eV wide at half its height in the cold, and 0.66 eV at 300 K. The two states' parabolas cross 1.3 eV up, which is the classical barrier to capture without light. Any error in HSE06's gap passes into these energies. Stiff modes rule the phonons' mean energy, so the Huang–Rhys factor is a lower bound. In our tests in GaN, this method's emission peaks were 0.15 to 0.9 eV too low.", "At a charge of +4, +2 and 0 at least one starting structure didn't settle, or rearranged the whole cell, and is left out. At a charge of 0 or above, the vacancy's holes can bond the anions around it in many ways. So further starting structures brought those anions together, or moved one towards the empty site. The most promising new structures, if any, were also relaxed in r²SCAN, and count where it finds them clearly lower. A still lower one isn't ruled out.", "These further numbers aren't settled. A state at a charge of +1 isn't counted, since this method can't put a further, loosely held hole on the same footing as the trapped first one. If it is counted, then by r²SCAN's own states, at +2, +1, 0, −1 and −2, without the trapped one, (+2/0) lies 0.30 eV above the valence-band top, (0/−1) lies 0.52 eV above the valence-band top and the metastable (+2/+1) lies 0.58 eV above the valence-band top. A carrier in a wide orbital is counted from its band edge there, and moves with it from r²SCAN to HSE06. The energy of so spread a hole depends on the cell. At its one k-point, the perfect crystal's highest filled level lies 0.09 eV below the valence-band top.", "By this method a hole also traps itself in the perfect crystal, by 0.58 eV, so no more than the rest of its depth binds it to the defect. Whether a charge more positive than 0 is stable isn't known, since that turns on an energy that this method can't give.", "These numbers aren't settled, and are only for information. With the Fermi level at the valence-band top, the formation energy came out at 4.38 eV or less at a charge of 0. A bound isn't a run's energy, but that of the next charge with a weakly bound carrier added.", "O₂ is taken as no richer than at 1000 K and 1 bar, and all else is at 0 K. With the Fermi level less than 2.14 eV below the conduction-band bottom its energy is below zero, so it would form until it had pushed the Fermi level back.", "Only the nearest neighbours are listed, so longer bonds may be left out. HSE06 often makes so wide a gap too narrow, by a few tenths of an eV or, in the widest, by over 2 eV, so levels may lie further from one edge or both than is given, and one just inside the true gap may be missed. The edges' error also passes into the formation energies of charged states, and of those with a shallow or localised carrier."]}, "run_times": {"this_property": ["Our DFT code, r²SCAN single point (28 atoms, 36 k-points): 11 s on 4 vCPUs (AMD EPYC).", "Our DFT code, HSE06 single point (28 atoms, 20 k-points): 59 s on 16 vCPUs (AMD EPYC).", "Our DFT code, r²SCAN single point with band energies (28 atoms, 64 k-points, bands at 4 k-points): 9 s on 16 vCPUs (AMD EPYC).", "Our DFT code, r²SCAN DFPT Γ-point phonons, permittivity and Born charges with their ground state (28 atoms, 36 k-points, further k-points of its own for the field's response): 91 s on 16 vCPUs (AMD EPYC).", "pydefect, finite-size charge corrections, 40 runs: 2 to 6 s each on 4 vCPUs (AMD EPYC), summing to 1.8 min.", "Its runs, timed or not, include those on the perfect crystal, and any on an element, but not those behind its hull of competing phases."]}}